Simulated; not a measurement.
{"formula": "La3Al2VO9", "space_group": "C2/m", "property": "magnetic ordering temperature, exchange couplings and magnons", "method": {"name": "r²SCAN+U (U = 1 eV on V) fit to collinear orders' energies, with a classical Monte Carlo", "program": "The DFT code and UppASD 6.0.2", "known_error": "On oxides and fluorides with a U it was mostly too low, and came within a quarter of the measured ordering temperature for 7 of 9 in our first test but only 1 of 11 in a second, where it gave 0.1 to 2 times the measured one, and it was far too high for a ferromagnetic iodide."}, "notes": ["The couplings are from the energies of collinear orders, with the relaxed crystal held. 15 runs were made, in cells of up to 60 atoms. The k-meshes have 16 to 36 points.", "The magnons are from linear spin-wave theory without anisotropy.", "The Curie–Weiss temperature is much rougher than an ordering temperature, and can have the wrong sign where couplings compete.", "A coupling's neighbours are the number of such pairs that an atom of its first site has, on average.", "With the same couplings, quantum spins S would have mean-field and Curie–Weiss temperatures (S + 1)/S times as large as these classical ones.", "With a U the couplings and magnons may still be too strong. Classical spins order too low, which can hide that in the temperature.", "The remaining notes are on the crystal's structure and ground state.", "In our tests on oxides, the gap in r²SCAN with a U missed measured ones by 0.5 eV on average, and was about as often too wide as too narrow.", "r²SCAN+U can choose the wrong magnetic order, or give one to a crystal that really has none.", "With a U, an order of the d orbitals can distort a crystal far more than it really does."], "values": {"neel_temperature_K": 18, "mean_field_temperature_K": 32, "curie_weiss_temperature_K": -33, "model_keeps_the_order": true, "magnon_bandwidth_meV": 8.4, "fastest_magnon_speed_km_per_s": 5.8, "slowest_magnon_speed_km_per_s": 1.1, "mean_spins_with_what_they_induce_μB": {"V": 2.0}, "chief_couplings": [{"pair": "V–V", "distance_Å": 5.42, "neighbours": 4, "spins": "opposed", "J_meV": -2.02}, {"pair": "V–V", "distance_Å": 6.65, "neighbours": 2, "spins": "opposed", "J_meV": -0.06}, {"pair": "V–V", "distance_Å": 8.56, "neighbours": 4, "spins": "opposed", "J_meV": -0.05}, {"pair": "V–V", "distance_Å": 8.63, "neighbours": 4, "spins": "parallel", "J_meV": -0.04}]}, "structure": {"cell": {"a": 9.41, "b": 5.389, "c": 6.648, "beta": 90.85}, "sites": [["La", "2a", 0, 0, 0], ["La", "4i", 0.3326, 0, 0.6675], ["Al", "4i", 0.3343, 0, 0.1617], ["V", "2c", 0, 0, 0.5], ["O", "2b", 0, 0.5, 0], ["O", "4e", 0.25, 0.25, 0], ["O", "4i", 0.1765, 0, 0.3308], ["O", "8j", 0.0805, 0.2552, 0.6753]], "relaxed_in": "r²SCAN+U (U = 1 eV on V)", "starting_structure": "a calculated one from the Alexandria database"}, "ground_state": {"method": "r²SCAN+U", "program": "dft", "energy_above_hull_meV_per_atom": 24, "magnetic_order": "antiferromagnetic"}, "notes_on_the_results": {"notes": ["They are fitted to E = −Σ J e·e over pairs of unit vectors, so a positive J favours parallel spins. There are 6 couplings, out to 8.6 Å, which take in those of longer bonds. Of the couplings, 2 are too small to tell from none, and taken as none. The fit misses the energies by 0.02 meV per spin, where those energies span 8.4 meV per spin.", "All of one atom's couplings add up to: V +8.22 meV. In such a sum each counts as positive where it favours this order. In the model, parallel spins lie 8.4 meV per spin above this order, with the structure held.", "In the model this order is stable against every small turn, so no spiral, canting or other order lies lower.", "The remaining notes are on the crystal's structure and ground state.", "The crystal's relaxation began in space group P-3m1 with 15 atoms in the primitive cell, and didn't keep that symmetry."]}, "run_times": {"this_property": ["r²SCAN+U single point, 15 runs (spin-polarised): from 12 s (30 atoms, 36 k-points) to 54 s (60 atoms, 18 k-points) on 16 vCPUs (AMD EPYC), summing to 8.1 min.", "UppASD, classical Heisenberg Monte Carlo temperature scan with the model's ground state and spin waves (2 spins and 14 couplings per cell, supercells of some thousands of spins): 34 s on 16 vCPUs (AMD EPYC).", "Together these used 2.3 vCPU-hours."]}}